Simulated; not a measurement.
{"formula": "Gd6MoO12", "space_group": "R-3", "property": "phonon spectrum", "method": {"name": "harmonic phonons by finite displacements in r²SCAN", "program": "The DFT code for the forces and phonopy 4.13 for the interpolation, with our own scripts for the force constants and sums", "known_error": "In our tests of r²SCAN on magnetic insulators, mostly with a U, the highest optical frequency at Γ, without any longitudinal shift, was typically 1% from the measured one and at worst 35% (17 crystals), and the entropy, which lacks the spins' part, up to 22% too low (4)."}, "notes": ["The force constants are from frozen waves at 4 distinct wavevectors, on a superlattice that is at least 13 Å across.", "The LO–TO splitting is from Born charges and ε∞ found by perturbation theory with PBEsol+U, on the crystal as relaxed in PBEsol+U, with a U of 4.38 eV on Mo, so the longitudinal modes and the highest frequency are less sure than the rest.", "The sums over the modes are given whether or not the crystal survives to each temperature, and leave out anharmonicity, thermal expansion and the spins' part.", "An instability between the calculated wavevectors could be missed, as could a weak one to a uniform strain.", "The Debye temperature is that of a Debye spectrum with the same mean frequency, and can lie far from the usual one, which rests on the sound waves.", "The dispersion's lines are in the reciprocal axes of the conventional cell, and run from Γ up to the wave that doubles the primitive cell. A point with * is interpolated, which is least sure for the lowest branches, and can make a real mode imaginary. At ζ = 0 the longitudinal modes have their shift for that direction.", "Wavevectors q are in the reciprocal axes of the conventional cell. After ≡ comes the shortest equivalent one.", "The remaining notes are on the crystal's structure and ground state.", "The gap in r²SCAN is typically 20 to 30% too narrow, by our tests.", "r²SCAN can choose the wrong magnetic order, or give one to a crystal that really has none."], "structure": {"cell": {"a": 9.884, "c": 9.473}, "sites": [["Gd", "18f", 0.0445, 0.2563, 0.6447], ["Mo", "3a", 0, 0, 0], ["O", "18f", 0.0342, 0.2243, 0.4014], ["O", "18f", 0.0392, 0.1812, 0.8895]], "relaxed_in": "r²SCAN", "starting_structure": "a guess, made by putting other elements into another crystal's structure, and relaxing or resizing it with learned potentials"}, "values": {"has_imaginary_modes": false, "highest_frequency_cm-1": 749, "optical_frequencies_at_gamma_cm-1": [84, 84, 95, 100, 100, 109, 120, 120, 127, 140, 140, 164, 169, 169, 171, 187, 189, 189, 232, 232, 238, 238, 238, 253, 301, 312, 312, 321, 321, 337, 347, 347, 364, 364, 366, 372, 394, 394, 400, 423, 423, 439, 459, 506, 507, 507, 532, 532, 551, 564, 564, 620, 620, 747], "frequencies_at_zone_boundary_cm-1": {"q = (0, 1/2, 1)": [59, 71, 82, 83, 90, 93, 94, 105, 109, 118, 120, 126, 127, 150, 152, 155, 171, 181, 185, 191, 200, 204, 205, 230, 233, 259, 281, 310, 312, 313, 315, 318, 337, 348, 354, 366, 372, 377, 392, 407, 412, 422, 426, 438, 452, 484, 502, 506, 506, 523, 553, 588, 590, 603, 605, 667, 744], "q = (1/2, 0, 1/2)": [64, 67, 70, 71, 85, 94, 94, 100, 112, 113, 123, 128, 134, 139, 143, 167, 169, 176, 190, 193, 205, 210, 228, 234, 235, 241, 277, 302, 315, 317, 320, 328, 331, 338, 350, 367, 380, 386, 395, 404, 412, 422, 429, 430, 463, 475, 493, 509, 516, 520, 551, 572, 588, 601, 619, 656, 746], "q = (0, 0, 3/2) ≡ (0, 1, 1/2)": [68, 68, 83, 99, 99, 100, 100, 101, 104, 112, 112, 124, 126, 126, 162, 162, 179, 179, 180, 181, 200, 203, 217, 217, 230, 230, 291, 305, 305, 313, 313, 325, 332, 354, 354, 374, 377, 400, 400, 403, 403, 405, 426, 426, 485, 502, 502, 502, 502, 510, 526, 576, 616, 616, 639, 639, 742]}, "dispersion_cm-1": {"(ζ, 0, 0)": {"ζ = 0": [0, 0, 0, 84, 84, 95, 100, 109, 111, 120, 120, 127, 140, 164, 167, 169, 171, 176, 187, 189, 189, 232, 232, 238, 238, 242, 253, 301, 312, 321, 321, 337, 338, 347, 364, 364, 366, 372, 382, 394, 400, 423, 423, 439, 459, 480, 506, 507, 532, 532, 546, 551, 564, 620, 620, 645, 747], "ζ = 3/4*": [66, 69, 78, 83, 89, 91, 96, 100, 115, 119, 121, 125, 139, 141, 152, 162, 170, 173, 184, 191, 200, 208, 212, 215, 246, 261, 285, 306, 310, 313, 315, 321, 331, 345, 358, 359, 382, 389, 395, 398, 406, 417, 429, 439, 444, 495, 496, 506, 508, 524, 554, 570, 594, 607, 624, 655, 746], "ζ = 3/2": [59, 71, 82, 83, 90, 93, 94, 105, 109, 118, 120, 126, 127, 150, 152, 155, 171, 181, 185, 191, 200, 204, 205, 230, 233, 259, 281, 310, 312, 313, 315, 318, 337, 348, 354, 366, 372, 377, 392, 407, 412, 422, 426, 438, 452, 484, 502, 506, 506, 523, 553, 588, 590, 603, 605, 667, 744]}, "(ζ, ζ, 0)": {"ζ = 0": [0, 0, 0, 84, 84, 95, 100, 109, 111, 120, 120, 127, 140, 164, 167, 169, 171, 176, 187, 189, 189, 232, 232, 238, 238, 242, 253, 301, 312, 321, 321, 337, 338, 347, 364, 364, 366, 372, 382, 394, 400, 423, 423, 439, 459, 480, 506, 507, 532, 532, 546, 551, 564, 620, 620, 645, 747], "ζ = 1/3*": [51, 61, 80, 84, 91, 93, 98, 103, 111, 112, 121, 128, 132, 139, 152, 162, 172, 180, 185, 192, 207, 208, 214, 229, 236, 257, 273, 304, 308, 315, 318, 324, 335, 341, 357, 366, 379, 384, 388, 407, 411, 419, 424, 435, 459, 480, 496, 503, 514, 524, 554, 580, 584, 605, 614, 661, 748], "ζ = 1/2": [59, 71, 82, 83, 90, 93, 94, 105, 109, 118, 120, 126, 127, 150, 152, 155, 171, 181, 185, 191, 200, 204, 205, 230, 233, 259, 281, 310, 312, 313, 315, 318, 337, 348, 354, 366, 372, 377, 392, 407, 412, 422, 426, 438, 452, 484, 502, 506, 506, 523, 553, 588, 590, 603, 605, 667, 744]}, "(0, 0, ζ)": {"ζ = 0": [0, 0, 0, 84, 84, 95, 100, 100, 109, 120, 120, 127, 140, 140, 164, 169, 169, 176, 187, 189, 189, 232, 232, 238, 238, 238, 269, 312, 312, 321, 321, 337, 347, 347, 363, 364, 364, 372, 394, 394, 400, 423, 423, 439, 443, 506, 507, 507, 518, 532, 532, 564, 564, 615, 620, 620, 747], "ζ = 3/4*": [66, 66, 77, 82, 82, 88, 93, 93, 117, 117, 132, 136, 140, 140, 145, 163, 167, 167, 190, 190, 202, 211, 211, 218, 254, 254, 291, 310, 310, 319, 319, 324, 338, 346, 346, 373, 374, 374, 403, 405, 405, 411, 431, 435, 435, 501, 501, 514, 515, 515, 545, 585, 591, 591, 638, 638, 743], "ζ = 3/2": [68, 68, 83, 99, 99, 100, 100, 101, 104, 112, 112, 124, 126, 126, 162, 162, 179, 179, 180, 181, 200, 203, 217, 217, 230, 230, 291, 305, 305, 313, 313, 325, 332, 354, 354, 374, 377, 400, 400, 403, 403, 405, 426, 426, 485, 502, 502, 502, 502, 510, 526, 576, 616, 616, 639, 639, 742]}}, "density_of_states": {"bin_width_cm-1": 40, "percent_of_modes": [0, 5, 13, 9, 9, 8, 3, 7, 7, 7, 8, 2, 6, 4, 3, 4, 2, 0, 2]}, "mean_frequency_cm-1": 309, "mean_frequency_by_element_cm-1": {"Gd": 137, "Mo": 246, "O": 400}, "debye_temperature_of_the_mean_frequency_K": 592, "widest_gap_cm-1": 75, "branch_groups": [{"branches": 56, "range_cm-1": [0, 667], "kinetic_energy_percent": {"O": 63, "Gd": 32}}, {"branches": 1, "range_cm-1": [742, 749], "kinetic_energy_percent": {"O": 100}}], "zero_point_energy_meV_per_atom": 57.4, "vibrational_free_energy_meV_per_atom": {"50 K": 57, "100 K": 55, "200 K": 44, "298 K": 24, "600 K": -73, "1000 K": -259}, "vibrational_entropy_J_per_K_mol_atoms": {"50 K": 1.8, "100 K": 6.3, "200 K": 15.3, "298 K": 22.7, "600 K": 38.2, "1000 K": 50.4}, "isochoric_heat_capacity_J_per_K_mol_atoms": {"50 K": 3.9, "100 K": 9.3, "200 K": 16.6, "298 K": 20.2, "600 K": 23.5, "1000 K": 24.4}, "isochoric_specific_heat_at_298_K_J_per_g_K": 0.312, "mean_on_site_force_constant_N_per_m": {"Gd": 227, "Mo": 451, "O": 171}, "rms_displacement_along_one_axis_at_298_K_Å": {"Gd": 0.069, "Mo": 0.06, "O": 0.082}, "rms_displacement_along_one_axis_at_0_K_Å": {"Gd": 0.031, "Mo": 0.031, "O": 0.057}, "rms_displacement_by_axis_at_298_K_Å": {"Gd": {"c": 0.067, "perpendicular to c": 0.07}, "Mo": {"c": 0.062, "perpendicular to c": 0.059}, "O": {"c": 0.08, "perpendicular to c": 0.084}}}, "ground_state": {"method": "r²SCAN", "program": "dft", "energy_above_hull_meV_per_atom": 0, "magnetic_order": "antiferromagnetic"}, "notes_on_the_results": {"notes": ["The optical frequencies at Γ are without the shift of the longitudinal modes, which takes none above the highest.", "The zone's boundary is listed only where a wave doubles the cell. The softest mode there has 87% of its kinetic energy on Gd and 13% on O, and moves the atoms mostly perpendicular to c. Gd moves furthest.", "The forces are those of its calculated antiferromagnetic order at 0 K."]}, "run_times": {"this_property": ["r²SCAN single point, 92 runs (spin-polarised): from 22 s (19 atoms, 128 k-points) to 4.7 min (38 atoms, 64 k-points) on 16 vCPUs (AMD EPYC), summing to 2.8 h.", "PBEsol+U single point (19 atoms, 54 k-points, spin-polarised): 21 s on 4 vCPUs (AMD EPYC).", "PBEsol+U single point (19 atoms, 160 k-points, spin-polarised): 23 s on 16 vCPUs (AMD EPYC).", "PBEsol+U relaxation (19 atoms, 54 k-points, spin-polarised, 6 steps): 31 s on 16 vCPUs (AMD EPYC).", "PBEsol+U single point with band energies, 2 runs (19 atoms, 160 k-points, spin-polarised): 42 s (bands at 52 k-points) and 50 s (bands at 63 k-points) on 16 vCPUs (AMD EPYC).", "PBEsol+U DFPT permittivity and Born charges with their ground state (19 atoms, 81 k-points, 200-point k-mesh for the field's response in a reduced basis, spin-polarised): 5.0 min on 32 vCPUs (AMD EPYC).", "phonopy, phonon spectrum and thermal properties from given force constants (19 atoms): 8 s on 4 vCPUs (Intel Xeon).", "phonopy, phonon density of states from given force constants (19 atoms): 3 s on 4 vCPUs (Intel Xeon).", "phonopy, phonon dispersion from given force constants (19 atoms): 2 s on 4 vCPUs (Intel Xeon).", "Together these used 47 vCPU-hours."]}}